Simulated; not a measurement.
{"what": "The passage of one Ga atom through monolayer 1H-TaS₂ with no defect.", "series": ["Metals through monolayer 1H-TaS₂ with no defect (the metal changes)", "Ga through openings in monolayer 1H-TaS₂ (the opening changes)", "Ga through sheets with no defect (the sheet changes)"], "method": "Plane-wave PAW DFT in our DFT code, with a smooth cutoff about 360 eV, Gaussian smearing of 0.1 eV, a dipole correction and a search for lower electronic states at each minimum and top. Structures, and every value that names no other method, are from rev-vdW-DF2 on a shifted 2×2 k-mesh, at its own lattice constant. The values of r²SCAN+rVV10, RPBE are single points at those structures, and not their own minima or saddles. RPBE has no dispersion. In our tests r²SCAN+rVV10 made cells of this sheet magnetic with no guest, which is probably false and makes that method's values noisy. Each value under energies includes the change that rev-vdW-DF2 gave on a shifted 4×4 k-mesh. The periodic cell is neutral, with one guest, and the sheet free-standing, with no substrate, metal film or field. Energies are static, with no zero-point or thermal terms, and with collinear spin and no spin–orbit coupling.", "search": "The learned potential PET-MAD-S 1.6 proposed the structures: it dropped the atom on up to ten spots of each face (or of one, where they're alike) and put it at 16 random places in the sheet, all within 2.5 Å of the cell's middle, and relaxed 10 ways through, of which 3 had their minima relaxed in DFT. The minima and tops given here were then relaxed in rev-vdW-DF2, with every atom free and the cell fixed, the tops by a climbing elastic band. The atom was also dropped on any of the usual sites that those lacked in rev-vdW-DF2 itself. The path is the lowest over all those hops, which may be joined through copies by symmetry. Hops that looked far lower than the highest weren't climbed. No path was tried on which the atom stays behind in place of one of the sheet's, so a lower route may exist. The landings and the path were chosen on the coarser k-mesh. In choosing the deepest minimum, one more within 0.15 eV of the lowest was also compared on the finer one.", "lab_check": "The barriers are unchecked, as we found no measured one for a metal's passage through a known opening. Against related measurements, mostly on supported sheets or bulk crystals, r²SCAN+rVV10 missed two of our marks. Taking a top under the free atom's energy plus 0.3 eV as passable, it gave 4 of 5 reported outcomes (3 of them inferred with DFT's help), but not the only one that was blocked, Au at bilayer silica. For K on graphene it gave a binding 46% (0.46 eV) stronger, and a height just over 7% lower, than those on graphite, against marks of 25% and 7%. It met our marks on 6 bond lengths in graphene's holes (1.2% off on average; 4 are EXAFS fits of N-doped carbon powders) and on adatoms' sites and magnetism (5 of 6 right, but not Co's site).", "known_errors": "The search can miss a lower path or minimum. A second one, with other random starts and twice the effort, moved 5 of 58 random cases' barriers by over 0.1 eV: one down by 0.4 eV (53%), and four up by 8 to 14%. Another learned potential led DFT to a barrier over 0.1 eV lower in 2 of 27 (by 4 to 5%), and to such a deeper minimum in 1 of 28 (by 7% of its binding). Cells about twice as large moved 10 barriers by 0.05 eV on average (1.5% of their mean, but 45% of the smallest), and their binding energies by up to 7%, though the cases that depend most on the k-mesh weren't among them. In 4 cases VASP, on the same structures, differed by up to 0.02 eV in the barrier (at most 8%) and up to 0.13 eV in the binding energy (29% of that one).", "definitions": "A minimum counts if the guest has pulled none of the sheet's atoms from its place, or else only where no other was found. A landing is the lowest such one that an atom dropped from that side relaxed into, which can lie within the sheet, or at which the proposed paths stopped at over 2.1 Å from the middle on that side, if the way from there has the same top. A barrier is the path's top over that landing, so it leaves out the energy to get away again afterwards. The binding energy is the free atom's and the empty sheet's, less that of the deepest minimum that counts, which needn't lie on the path. A height is over the sheet's middle plane, as that lies about the atom. The solid metal is α-Ga.", "empty_sheet": {"cell": "Ta16S32", "unstrained_lattice_constant_A": 3.325, "faces_are_alike": true, "widest_straight_channel_radius_to_the_nuclei_A": 1.92, "cell_moment_muB": {"rev-vdW-DF2": 0.0, "r²SCAN+rVV10": 0.02, "RPBE": 0.05}, "work_function_of_the_upper_face_eV": 6.12}, "free_atom_moment_muB": {"rev-vdW-DF2": 1.0, "r²SCAN+rVV10": 1.0, "RPBE": 1.0}, "energies": {"barrier_from_above_eV": {"rev-vdW-DF2": 4.68, "r²SCAN+rVV10": 4.78, "RPBE": 4.74}, "binding_energy_eV": {"rev-vdW-DF2": 3.24, "r²SCAN+rVV10": 3.06, "RPBE": 2.68}, "top_over_the_free_atom_eV": {"rev-vdW-DF2": 1.44, "r²SCAN+rVV10": 1.71, "RPBE": 2.06}, "deepest_minimum_over_the_solid_metal_eV": {"rev-vdW-DF2": -0.57}, "top_over_the_solid_metal_eV": {"rev-vdW-DF2": 4.1}}, "agreement": {"barrier_from_above": "The 3 functionals span 0.10 eV (2% of rev-vdW-DF2's value), and agree on the sign.", "binding_energy": "The 3 functionals span 0.56 eV (17% of rev-vdW-DF2's value), and agree on the sign.", "top_over_the_free_atom": "The 3 functionals span 0.62 eV (43% of rev-vdW-DF2's value), and agree on the sign."}, "rates": {"about": "log₁₀ of the passages a second of an atom at the upper landing, by Arrhenius's law with an assumed, and not calculated, attempt frequency of 10¹³ per second. It leaves out getting away on the far side, and the atom's leaving by easier ways.", "at_100_C": {"rev-vdW-DF2": -50.2, "r²SCAN+rVV10": -51.6, "RPBE": -51.0, "spread_in_decades": 1.4}, "at_400_C": {"rev-vdW-DF2": -22.0, "r²SCAN+rVV10": -22.8, "RPBE": -22.5, "spread_in_decades": 0.7}}, "landing_from_above": {"height_A": 3.47, "nearest_neighbours_A": {"S": [2.71, 2.71, 2.71], "Ta": [3.49]}, "guest_hirshfeld_moment_muB": 0.0, "guest_bader_charge_e": 0.64, "largest_move_of_a_sheet_atom_A": 0.06, "cell_moment_muB": {"rev-vdW-DF2": 0.0, "r²SCAN+rVV10": 0.29, "RPBE": 0.0}, "work_function_of_the_upper_face_eV": 5.59}, "top_of_the_path": {"height_A": 0.79, "nearest_neighbours_A": {"S": [2.18, 2.41, 2.46], "Ta": [2.55, 2.8, 3.07]}, "guest_hirshfeld_moment_muB": 0.0, "guest_bader_charge_e": 0.72, "sheet_bonds_opened": ["S–Ta from 2.48 to 4.37 Å", "S–Ta from 2.48 to 3.73 Å", "S–Ta from 2.48 to 4.37 Å"], "sheet_bonds_made": ["S–Ta from 4.14 to 2.39 Å"], "largest_move_of_a_sheet_atom_A": 1.68, "cell_moment_muB": {"rev-vdW-DF2": 0.0, "r²SCAN+rVV10": 0.59, "RPBE": 0.0}, "work_function_of_the_upper_face_eV": 5.77, "energy_of_bending_the_sheet_alone_eV": 5.28}, "path": {"about": "From above to below, in rev-vdW-DF2, without the finer mesh. Energies count from the landing from above, and the images' include the smearing's entropy.", "steps": [{"minimum_eV": 0.0, "height_A": 3.47, "nearest_neighbours_A": {"S": [2.71, 2.71, 2.71], "Ta": [3.49]}}, {"hop": "climbed", "top_eV": 4.72, "images_height_A": [3.47, 2.96, 1.83, 0.79, -0.19, -1.07, -1.63, -2.79, -3.47], "images_eV": [0.01, 2.32, 3.89, 4.74, 4.13, 3.52, 2.54, 1.68, 0.01], "images_cell_moment_muB": [0, 0, 0, 0, 0, 0, 0, 0, 0]}, {"minimum_eV": 0.0, "height_A": -3.47, "nearest_neighbours_A": {"S": [2.71, 2.71, 2.71], "Ta": [3.49]}}], "higher_paths_tops_eV": [5.11, 5.24]}, "structures": {"about": "Cartesian positions in Å, from rev-vdW-DF2, of the guest and of 24 of the sheet's atoms about its way.", "cell": [[13.302, 0.0, 0.0], [-6.651, 11.52, 0.0], [0.0, 0.0, 17.0]], "empty": ["Ta 0.00 1.92 0.00", "S 1.66 0.96 1.57", "S 1.66 0.96 -1.57", "S 0.00 3.84 1.57", "S 0.00 3.84 -1.57", "Ta 3.34 -3.84 0.00", "Ta 1.66 -0.96 0.00", "S 3.32 -1.92 1.56", "S 3.32 -1.92 -1.56", "Ta 3.31 1.92 0.00", "Ta 5.00 -0.98 0.00", "S -1.67 -4.80 1.57", "S -1.67 -4.80 -1.56", "S -3.33 -1.92 1.57", "S -3.33 -1.92 -1.57", "Ta -3.33 1.92 0.00", "S -1.66 0.96 1.57", "S -1.66 0.96 -1.57", "Ta -0.01 -3.83 0.00", "S 1.66 -4.80 1.55", "S 1.66 -4.80 -1.55", "Ta -1.67 -0.96 0.00", "S 0.00 -1.92 1.57", "S 0.00 -1.92 -1.57"], "landing_from_above": ["Ga 1.66 -0.98 3.46", "Ta -0.02 1.91 0.00", "S 1.66 0.97 1.56", "S 1.66 0.97 -1.56", "S 0.00 3.83 1.56", "S 0.00 3.84 -1.56", "Ta 3.31 -3.87 -0.01", "Ta 1.67 -0.95 -0.03", "S 3.33 -1.93 1.55", "S 3.33 -1.93 -1.55", "Ta 3.35 1.91 0.00", "Ta 5.00 -0.93 0.00", "S -1.66 -4.79 1.57", "S -1.67 -4.79 -1.57", "S -3.32 -1.93 1.56", "S -3.32 -1.93 -1.56", "Ta -3.31 1.90 0.00", "S -1.66 0.96 1.59", "S -1.66 0.96 -1.58", "Ta 0.01 -3.88 -0.01", "S 1.66 -4.80 1.59", "S 1.66 -4.80 -1.59", "Ta -1.68 -0.92 -0.01", "S 0.00 -1.93 1.55", "S -0.01 -1.93 -1.55"], "top_of_the_path": ["Ga 0.67 -0.82 1.16", "Ta 0.02 1.96 0.06", "S 1.81 1.21 1.79", "S 1.75 0.68 -1.25", "S -0.02 3.87 1.59", "S -0.04 3.77 -1.58", "Ta 3.30 -3.92 0.24", "Ta 3.17 -0.72 0.68", "S 3.11 -2.33 2.26", "S 3.47 -1.97 -1.31", "Ta 3.30 2.17 -0.18", "Ta 5.48 -0.69 -1.02", "S -1.89 -4.91 1.66", "S -1.64 -4.70 -1.52", "S -3.67 -1.98 1.58", "S -3.25 -1.95 -1.61", "Ta -3.37 1.89 -0.03", "S -1.69 1.02 1.63", "S -1.60 0.89 -1.45", "Ta -0.15 -3.92 0.29", "S 1.59 -4.90 1.73", "S 1.60 -4.66 -1.36", "Ta -1.95 -1.00 0.20", "S -0.64 -2.25 2.16", "S 0.03 -1.88 -0.97"]}, "run_times": ["relaxation with rev-vdW-DF2 in our DFT code (3 atoms): 9 s on 8 vCPUs (AMD EPYC).", "starting structures, relaxed by the learned potential PET-MAD-S 1.6 (48 atoms): 29 s on 4 vCPUs (AMD EPYC).", "rev-vdW-DF2 relaxations in our DFT code, with searches for lower electronic states, 6 runs (48 to 49 atoms): 63 to 251 s each on 16 vCPUs (AMD EPYC).", "a search for resting places and paths, by the learned potential PET-MAD-S 1.6 (49 atoms): 622 s on 8 vCPUs (AMD EPYC).", "rev-vdW-DF2 climbing elastic band in our DFT code, with a search for lower electronic states at its top, 3 runs (49 atoms): 483 to 692 s each on 16 vCPUs (AMD EPYC).", "single points in our DFT code, with searches for lower electronic states, by rev-vdW-DF2, r²SCAN+rVV10, RPBE, 5 runs (1 to 49 atoms): 165 to 2,705 s each on 16 vCPUs (AMD EPYC, Intel Xeon, Intel Xeon 6975P-C).", "single points in our DFT code, with searches for lower electronic states, by rev-vdW-DF2 (48 atoms): 229 s on 16 vCPUs (AMD EPYC).", "rev-vdW-DF2 relaxation of the solid metal in our DFT code (4 atoms): 24 s on 8 vCPUs (Intel Xeon)."]}